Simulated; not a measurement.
{"formula": "RbBiCdSe3", "space_group": "P2_1/m", "property": "electric field gradients and quadrupole couplings", "method": {"name": "r²SCAN+rVV10", "program": "dft", "known_error": "In our tests on 74 crystals, 83 quadrupole couplings of various elements lay typically 10% from the measured ones, and within 25% four times in five, though small ones can be far off."}, "notes": ["The gradients are for atoms at rest. Vzz is the tensor's principal value of largest size. A coupling is the size of eQVzz/h, for the isotope's tabulated quadrupole moment Q (Stone, IAEA, INDC(NDS)-0833, 2021, and for Bi arXiv:2503.19488). A site's number counts its element's sites in the structure's order. The gradients are calculated with harder PAW data than usual, which can change the gradients at elements other than Bi by about a tenth.", "Spin–orbit coupling is left out, which can move the gradients at and beside Bi. In our tests it moved some heavy elements' by next to nothing, and Bi's in Bi₂Se₃ by over half.", "The remaining notes are on the crystal's structure and ground state.", "Without spin–orbit coupling, the gap in r²SCAN+rVV10 of a compound of Pb, Bi or Po can be far wider than the real one, as it is in PbTe and Bi₂Te₃.", "With spin–orbit coupling a gap in r²SCAN+rVV10 is usually too narrow, so it needn't be nearer the real one than the gap without."], "caution": "Some of these results are doubtful; see the notes after them.", "values": {"sites": {"Rb": {"Vzz_1e21_V_per_m2": -0.87, "asymmetry": 0.18, "isotope": "87Rb", "quadrupole_coupling_size_MHz": 2.79, "highest_NQR_line_MHz": 1.4}, "Bi": {"Vzz_1e21_V_per_m2": -15.2, "asymmetry": 0.07, "Vzz_axis": "towards a neighbouring Se", "isotope": "209Bi", "quadrupole_coupling_size_MHz": 155, "highest_NQR_line_MHz": 25.9}, "Cd": {"Vzz_1e21_V_per_m2": 3.62, "asymmetry": 0.92}, "Se1": {"Vzz_1e21_V_per_m2": -5.11, "asymmetry": 0.05}, "Se2": {"Vzz_1e21_V_per_m2": 13.0, "asymmetry": 0.15}, "Se3": {"Vzz_1e21_V_per_m2": -5.76, "asymmetry": 0.23}}}, "structure": {"cell": {"a": 9.221, "b": 4.307, "c": 10.068, "beta": 106.29}, "sites": [["Rb", "2e", 0.205, 0.25, 0.2438], ["Bi", "2e", 0.6687, 0.25, 0.1248], ["Cd", "2e", 0.0906, 0.25, 0.6139], ["Se", "2e", 0.1148, 0.25, 0.8808], ["Se", "2e", 0.5443, 0.25, 0.8435], ["Se", "2e", 0.7881, 0.25, 0.471]], "relaxed_in": "r²SCAN+rVV10", "starting_structure": "a calculated one from the Alexandria database"}, "ground_state": {"method": "r²SCAN+rVV10", "program": "dft", "energy_above_hull_meV_per_atom": 21, "magnetic_order": "none"}, "notes_on_the_results": {"notes": ["By Löwdin's projections, Bi's p orbital along the axis of Vzz holds 0.79 electrons, and the two across it 0.76 each on average. These counts move charge from anions to cations, so they compare only between sites with like neighbours, and to about 0.03 electron. In our tests an imbalance of under 0.2 electron followed the gradient poorly.", "Where the asymmetry is near 1, Vzz's sign and axis say little."]}, "run_times": {"this_property": ["r²SCAN+rVV10 single point with electric field gradients (12 atoms, 100 k-points, 800 eV cutoff): 22 s on 16 vCPUs (AMD EPYC).", "r²SCAN+rVV10 single point (12 atoms, 100 k-points): 18 s on 16 vCPUs (Intel Xeon).", "Together these used 11 vCPU-minutes."]}}